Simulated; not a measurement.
{"formula": "La3Ru", "space_group": "Pnma", "property": "Mössbauer parameters", "of": {"nucleus": "99Ru"}, "method": {"name": "r²SCAN", "program": "dft", "known_error": "In our tests its isomer shifts missed 11 measured ones by 0.06 mm/s on average, of a range of 1.9."}, "notes": ["The parameters are for atoms at rest. Velocities are for the γ ray of 89.4 keV. The coupling is eQVzz, for the excited level's tabulated quadrupole moment Q of +231 mb (Stone, IAEA, INDC(NDS)-0833, 2021).", "The isomer shift is against Ru metal, from the density at the nucleus by a straight line that is fitted to the measured shifts of 11 sites. Four of those are complex ions, which we calculated in salts of our own choice. We haven't compared this nucleus's calculated couplings with measured ones."], "values": {"sites": {"Ru": {"isomer_shift_mm_per_s": 0.11, "quadrupole_coupling_mm_per_s": 1.07, "Vzz_1e21_V_per_m2": 13.8, "asymmetry": 0.38, "Vzz_axis": "towards a neighbouring La"}}}, "structure": {"cell": {"a": 7.256, "b": 10.032, "c": 6.846}, "sites": [["La", "4c", 0.0735, 0.25, 0.1301], ["La", "8d", 0.1567, 0.0652, 0.672], ["Ru", "4c", 0.3733, 0.25, 0.9517]], "relaxed_in": "r²SCAN", "starting_structure": "a calculated one from the Materials Project"}, "ground_state": {"method": "r²SCAN", "program": "dft", "energy_above_hull_meV_per_atom": 25, "magnetic_order": "none", "kind_of_order_is_decided_in_this_method": false}, "notes_on_the_results": {"notes": ["By Löwdin's projections, Ru's d orbitals hold 7.47 electrons, and dxy + dx²−y² − (dxz + dyz)/2 − dz² is +0.07, with z along the axis of Vzz. These counts move charge from anions to cations, so they compare only between sites with like neighbours, and to about 0.03 electron. A positive imbalance makes Vzz more positive, but uneven p orbitals, which aren't counted, often outweigh it."]}, "run_times": {"this_property": ["r²SCAN single point with electric field gradients, 2 runs (16 atoms): 17 s (200 k-points) and 18 s (392 k-points) on 16 vCPUs (AMD EPYC).", "r²SCAN single point (16 atoms, 200 k-points): 17 s on 16 vCPUs (AMD EPYC).", "Together these used 14 vCPU-minutes."]}}